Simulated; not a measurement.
{"formula": "Cs2DyLuS4", "space_group": "P-3m1", "property": "orbital make-up of the electronic states", "method": {"name": "r²SCAN+rVV10, with Löwdin's projections of the states", "program": "our DFT code", "known_error": "In our tests on 61 crystals, our DFT code and VASP agreed within 0.05 eV on a centre and 1 point on a share nine times in ten, but another choice of orbitals often changes a share by 10 to 60% of itself, and typically moves a centre by 0.1 eV, or by 0.3 for an early metal's d and 0.7 for a metal's p."}, "notes": ["Our DFT code projects the states on free atoms' orbitals, made orthogonal by Löwdin's method, and our own script averages over energy, so counts and shares are approximate.", "A shell's centre is the mean energy of the middle 80% of its filled states, over all its element's atoms, and its marks are the means around their 10% and 90% points. Its count includes its share of the bonds, so a formally empty shell has one too.", "Energies are from the valence-band top, and states are counted down to −12 eV, or −17 for Cs 5p, Dy 5d, Lu 5d and S 3p. A shell may have gaps between its marks, so its centre is a mean and needn't be a level. Weight in a distant band can pull a mark far out, and the centre too.", "The shares of the highest filled and the lowest empty state are means over any states that are degenerate with them. Those within 0.3 eV can differ, since a flatter band nearby can outweigh that state.", "The rest of the states lies in shells that aren't named, such as most elements' outer s, or in no orbital, as between the atoms. Most metals' empty p shells aren't projected on, so their neighbours' counts and shares take in part of that weight.", "The empty d shell of Cs isn't projected on, so the other atoms' shares take in part of that weight.", "The d shells of Dy and Lu are wide enough to take in part of the neighbours' states, so their weight in the filled states can be too high.", "r²SCAN puts Lu's filled 4f levels too high, so their centre is too shallow.", "These states are calculated without spin–orbit coupling, which would split Cs 5p and Lu 4f.", "The remaining notes are on the crystal's structure and ground state.", "Dy is calculated as trivalent, with its 4f electrons held in the core, so their moment and levels are left out. Its PAW file is pslibrary's, regenerated with an added f projector that was set by agreement with VASP.", "The gap in r²SCAN+rVV10 is usually too narrow, but the 4f levels that are left out, above all Pr's and Tb's, can really lie inside a wide gap, and make the real one narrower still."], "structure": {"cell": {"a": 4.011, "c": 15.99}, "sites": [["Cs", "2d", "1/3", "2/3", 0.2517], ["Dy", "1a", 0, 0, 0], ["Lu", "1b", 0, 0, 0.5], ["S", "2d", "1/3", "2/3", 0.5891], ["S", "2d", "1/3", "2/3", 0.9072]], "relaxed_in": "r²SCAN+rVV10", "starting_structure": "a calculated one from the Open Quantum Materials Database"}, "values": {"filled_shells": {"Cs 5p": {"electrons_per_atom": 5.9, "centre_eV": -8.07, "lower_mark_eV": -8.8, "upper_mark_eV": -7.6}, "Dy 5d": {"electrons_per_atom": 1.8, "centre_eV": null, "lower_mark_eV": null, "upper_mark_eV": -1.1}, "Lu 5d": {"electrons_per_atom": 1.8, "centre_eV": null, "lower_mark_eV": null, "upper_mark_eV": -1.1}, "Lu 4f": {"electrons_per_atom": 14.0, "centre_eV": -3.56, "lower_mark_eV": -3.6, "upper_mark_eV": -3.5}, "S 3p": {"electrons_per_atom": 4.9, "centre_eV": -1.49, "lower_mark_eV": -2.7, "upper_mark_eV": -0.5}}, "shares_within_0.3_eV_of_the_valence_band_top_percent": {"S 3p": 93, "Lu 4f": 1, "Lu 5d": 1, "Dy 5d": 1, "the rest": 4}, "shares_within_0.3_eV_of_the_conduction_band_bottom_percent": {"Dy 5d": 45, "Lu 5d": 15, "S 3p": 6, "the rest": 34}, "shares_of_the_highest_filled_state_percent": {"S 3p": 96, "Lu 4f": 2, "the rest": 2}, "shares_of_the_lowest_empty_state_percent": {"Dy 5d": 39, "Lu 5d": 20, "S 3p": 4, "the rest": 37}}, "ground_state": {"method": "r²SCAN+rVV10", "program": "our DFT code", "energy_above_hull_meV_per_atom": 2, "magnetic_order_without_4f_moments": "none"}, "notes_on_the_results": {"notes": ["Part of Dy 5d lies far down, among the s bands, which pull its lower mark down to −11.3 eV, and can pull its centre too, which comes out at −2.94 eV, so neither is given as a value.", "Part of Lu 5d lies far down, among the s bands, which pull its lower mark down to −11.3 eV, and can pull its centre too, which comes out at −3.31 eV, so neither is given as a value.", "The highest energy at which Cs 5p holds most of the states is −7.52 eV, and the next band begins 3.90 eV above that."]}, "run_times": {"this_property": ["Our DFT code, r²SCAN+rVV10 single point with density of states (8 atoms, 147 k-points, 1,024-point k-mesh for the density of states): 22 s on 16 vCPUs (Intel Xeon)."]}}